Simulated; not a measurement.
{"formula": "InSbS3", "space_group": "Pnma", "property": "Mössbauer parameters", "of": {"nucleus": "121Sb"}, "method": {"name": "r²SCAN+rVV10", "program": "dft", "known_error": "In our tests its isomer shifts missed 16 measured ones by 0.5 mm/s on average, and its quadrupole couplings missed 83 measured ones of various elements, three of them Sb's, by 10% in the median."}, "notes": ["The parameters are for atoms at rest. The coupling is eQVzz, for a tabulated quadrupole moment Q of −543 mb (Stone, IAEA, INDC(NDS)-0833, 2021).", "The isomer shift is against InSb, from the density at the nucleus by a straight line that is fitted to measured shifts. In our tests that line put InSb itself at +0.47 mm/s, and not at zero. How well it ranks similar crystals hasn't been tested.", "Spin–orbit coupling is left out, which can move the gradients at and beside In and Sb. In our tests it moved some heavy elements' by next to nothing, and Bi's in Bi₂Se₃ by over half.", "The remaining notes are on the crystal's structure and ground state.", "The gap in r²SCAN+rVV10 is typically 20 to 30% too narrow, by our tests."], "caution": "The crystal's structure or ground state is in some doubt; see the notes after the results.", "structure": {"cell": {"a": 9.325, "b": 3.824, "c": 13.277}, "sites": [["In", "4c", 0.1526, 0.25, 0.0438], ["Sb", "4c", 0.0268, 0.25, 0.6505], ["S", "4c", 0.001, 0.25, 0.8833], ["S", "4c", 0.1587, 0.25, 0.484], ["S", "4c", 0.3095, 0.25, 0.2082]], "relaxed_in": "r²SCAN+rVV10", "starting_structure": "a calculated one from the Materials Project"}, "values": {"sites": {"Sb": {"isomer_shift_mm_per_s": -5.91, "quadrupole_coupling_mm_per_s": 9.1, "Vzz_1e21_V_per_m2": -20.7, "asymmetry": 0.19, "Vzz_axis": "at 40° to its shortest bond (to S)"}}}, "ground_state": {"method": "r²SCAN+rVV10", "program": "dft", "energy_above_hull_meV_per_atom": 0, "magnetic_order": "none"}, "notes_on_the_results": {"notes": ["By Löwdin's projections, Sb's valence shell holds 1.85 s and 2.35 p electrons, of which the p orbital along the axis of Vzz holds 0.90 electrons, and the two across it 0.73 each on average. These counts move charge from anions to cations, so they compare only between sites with like neighbours, and to about 0.03 electron. So small an imbalance says little about the gradient. In a few test crystals an s electron was worth about −19 mm/s of shift, and a p electron +1.", "The remaining notes are on the crystal's structure and ground state.", "Learned potentials relaxed some other structures of this formula and put them higher, and DFT didn't calculate them, so one may still be lower."]}, "run_times": {"this_property": ["r²SCAN+rVV10 single point with electric field gradients (20 atoms, 84 k-points): 12 s on 16 vCPUs (AMD EPYC).", "r²SCAN+rVV10 single point (20 atoms, 84 k-points): 18 s on 16 vCPUs (Intel Xeon).", "Together these used 8.0 vCPU-minutes."]}}